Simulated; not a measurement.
{"formula": "Al2W3O12", "space_group": "Pbcn", "property": "elastic stiffness", "method": {"name": "r²SCAN, from the stresses under strains of about 1% with the atoms relaxed, at 0 K", "program": "dft", "known_error": "In our tests of r²SCAN on semiconductors and insulators without moments, the bulk modulus was typically 6% from the measured one (167 crystals), and the shear modulus 4%, mostly too high (57)."}, "notes": ["The constants are the independent ones, in Voigt's notation, with x along a and y in the plane of a and b.", "The first three moduli are a polycrystal's, as Hill's means of Reuss's and Voigt's bounds, and they give the sound speeds and the Debye temperature. The hydrostatic bulk modulus is a single crystal's, in the limit of zero pressure. The minimum conductivity is Cahill's estimate of what vibrations alone would carry in the same solid fully disordered, at high temperature, and isn't the crystal's.", "An elastically stable crystal can still have unstable vibrations.", "The values leave out spin–orbit coupling.", "The remaining notes are on the crystal's structure and ground state.", "In a wide-gap oxide of Ti, V, Nb, Ta, Mo or W, the gap in r²SCAN is typically 0 to 15% below the measured edge of absorption, by our tests."], "structure": {"cell": {"a": 12.607, "b": 9.075, "c": 9.159}, "sites": [["Al", "8d", 0.1195, 0.2503, 0.0346], ["W", "4c", 0, 0.524, 0.25], ["W", "8d", 0.1448, 0.103, 0.3805], ["O", "8d", 0.0209, 0.1815, 0.4263], ["O", "8d", 0.0642, 0.3651, 0.8817], ["O", "8d", 0.0961, 0.4099, 0.165], ["O", "8d", 0.1394, 0.0902, 0.9076], ["O", "8d", 0.1703, 0.1369, 0.193], ["O", "8d", 0.2444, 0.1818, 0.4922]], "relaxed_in": "r²SCAN", "starting_structure": "a calculated one from the Materials Project"}, "values": {"bulk_modulus_GPa": 54.1, "shear_modulus_GPa": 42.1, "young_modulus_GPa": 100, "poisson_ratio": 0.19, "elastically_stable": true, "elastic_constants_GPa": {"C11": 87.3, "C12": 16.4, "C13": 12.2, "C22": 144, "C23": 44.7, "C33": 131, "C44": 52.5, "C55": 35.4, "C66": 31.7}, "density_g_per_cm3": 5.06, "hydrostatic_bulk_modulus_GPa": 51.6, "bulk_modulus_bounds_GPa": [51.6, 56.6], "shear_modulus_bounds_GPa": [40.9, 43.2], "universal_anisotropy_index": 0.38, "bulk_over_shear_modulus": 1.29, "young_moduli_along_x_y_z_GPa": [85.0, 127, 117], "linear_compressibilities_along_x_y_z_per_TPa": [9.94, 4.17, 5.27], "longitudinal_sound_speed_km_per_s": 4.67, "transverse_sound_speed_km_per_s": 2.89, "mean_sound_speed_km_per_s": 3.18, "debye_temperature_K": 381, "minimum_lattice_thermal_conductivity_W_per_m_K": 0.94}, "measured": ["Measured: density 5080 kg/m³.", "Measured: density 5.08 g/cm³."], "ground_state": {"method": "r²SCAN", "program": "dft", "energy_above_hull_meV_per_atom": 12, "magnetic_order": "none"}, "run_times": {"this_property": ["r²SCAN relaxation in a fixed cell for the elastic constants, 7 runs (68 atoms, 24 k-points): from 20 s (1 step) to 5.5 min (8 steps) on 16 vCPUs, summing to 13 min."]}}